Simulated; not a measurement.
{"formula": "Co8In", "space_group": "I4/mmm", "property": "magnetic ground state among collinear orders", "method": {"name": "r²SCAN", "program": "dft", "known_error": "On metals of V to Ni other than oxides and halides in our tests, it told rightly whether a magnet has a net moment or is an antiferromagnet in 82 of 96, made strong magnets' net moments 14% too large on average, and gave moments to 13 of 22 that have no magnetic order. Its competing phases and elements may have used any of our builds. Put on one zero, their energies agreed within 0.13 meV per atom in nine of ten, but about one magnetic run in fifty ended in another state."}, "notes": ["The moments are spins alone, and a site's is that within a sphere whose radius is about 0.4 of its atom's shortest bond.", "A label such as Co1 counts that element's sites, in the structure's order.", "Moments that are too large can reverse the polarisation's sign, as they do in iron.", "r²SCAN puts the magnetic metals Cr, Fe and Co too low in energy beside many of their compounds, so one that has been made can seem unstable, most of all where that element is among its competing phases.", "In our tests r²SCAN made most magnetic metals' net moments too large, a few by over half. A weak moment can be several times too large, and even a large one may not be real."], "caution": "Some of these results are doubtful; see the notes after them.", "values": {"magnetic_order": "ferromagnetic", "kind_of_order_is_decided_in_this_method": true, "net_moment_μB_per_formula_unit": 13.98, "magnetisation_T": 1.53, "site_moments_μB": {"Co1": 1.87, "Co2": 1.88, "In": -0.05}, "spin_polarisation_at_fermi_level_percent": -48, "list_of_orders": [{"order": "parallel spins", "energy_meV_per_magnetic_atom": 0}, {"order": "spins opposed in none of the Co1–Co1 pairs at 2.36 Å, half of the Co1–Co2 pairs at 2.46 Å and none of the Co2–Co2 pairs at 2.47 Å", "energy_meV_per_magnetic_atom": 181}, {"order": "spins opposed in half of the Co1–Co1 pairs at 2.36 Å, none of the Co1–Co2 pairs at 2.46 Å and half of the Co2–Co2 pairs at 2.47 Å", "energy_meV_per_magnetic_atom": 205}, {"order": "spins opposed in all of the Co1–Co1 pairs at 2.36 Å, half of the Co1–Co2 pairs at 2.46 Å and none of the Co2–Co2 pairs at 2.47 Å", "energy_meV_per_magnetic_atom": 254}]}, "structure": {"cell": {"a": 7.682, "c": 3.601}, "sites": [["Co", "8h", 0.3201, 0.3201, 0], ["Co", "8i", 0.3447, 0, 0], ["In", "2a", 0, 0, 0]], "relaxed_in": "r²SCAN", "starting_structure": "a calculated one from the Alexandria database"}, "ground_state": {"method": "r²SCAN", "program": "dft", "energy_above_hull_meV_per_atom": 99}, "notes_on_the_results": {"notes": ["By their coarse meshes of k-points, the list's energies can be several meV off.", "The polarisation is averaged over about 0.1 eV, and is negative since it favours the minority spin.", "This is the lowest state found from 11 collinear starts. The list's distances and energies, per Co, are from rougher runs with fewer k-points, on the structure relaxed from parallel spins. With the two compared states relaxed and with the full k-points, the best other state lies 165 meV per Co higher. The list leaves out further states, from +242 up."]}}